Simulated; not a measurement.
{"formula": "Cs3OsN3", "space_group": "P6_3/m", "property": "orbital make-up of the electronic states", "method": {"name": "r²SCAN+rVV10, with Löwdin's projections of the states", "program": "our DFT code", "known_error": "In our tests on 61 crystals, our DFT code and VASP agreed within 0.05 eV on a centre and 1 point on a share nine times in ten, but another choice of orbitals often changes a share by 10 to 60% of itself, and typically moves a centre by 0.1 eV, or by 0.3 for an early metal's d and 0.7 for a metal's p."}, "notes": ["Our DFT code projects the states on free atoms' orbitals, made orthogonal by Löwdin's method, and our own script averages over energy, so counts and shares are approximate.", "A shell's centre is the mean energy of the middle 80% of its filled states, over all its element's atoms, and its marks are the means around their 10% and 90% points. Its count includes its share of the bonds, so a formally empty shell has one too.", "What a shell has below the lowest energy that is counted, as in the 2s bands of N, O and F, is left out, so its count can be short.", "Energies are from the valence-band top, and states are counted down to −12 eV, or −17 for Cs 5p. A shell may have gaps between its marks, so its centre is a mean and needn't be a level. Weight in a distant band can pull a mark far out, and the centre too.", "The shares of the highest filled and the lowest empty state are means over any states that are degenerate with them. Those within 0.3 eV can differ, since a flatter band nearby can outweigh that state.", "The empty d shell of Cs isn't projected on, so the other atoms' shares take in part of that weight.", "These states are calculated without spin–orbit coupling, which would split Cs 5p and Os 5d.", "The remaining notes are on the crystal's structure and ground state.", "The gap in r²SCAN+rVV10 is typically 20 to 30% too narrow, by our tests."], "caution": "Some of these results are doubtful; see the notes after them.", "values": {"filled_shells": {"Cs 5p": {"electrons_per_atom": 5.9, "centre_eV": -8.11, "lower_mark_eV": -8.6, "upper_mark_eV": -7.7}, "Os 5d": {"electrons_per_atom": 5.4, "centre_eV": -3.16, "lower_mark_eV": -4.2, "upper_mark_eV": -0.8}, "N 2p": {"electrons_per_atom": 4.1, "centre_eV": -1.66, "lower_mark_eV": -4.1, "upper_mark_eV": -0.2}}, "shares_within_0.3_eV_of_the_valence_band_top_percent": {"N 2p": 94, "Os 5d": 1, "the rest": 5}, "shares_within_0.3_eV_of_the_conduction_band_bottom_percent": {"Os 5d": 11, "N 2p": 10, "the rest": 79}, "shares_of_the_highest_filled_state_percent": {"N 2p": 92, "Os 5d": 2, "the rest": 6}, "shares_of_the_lowest_empty_state_percent": {"Os 5d": 4, "the rest": 96}}, "structure": {"cell": {"a": 8.728, "c": 6.183}, "sites": [["Cs", "6h", 0.37, 0.1089, 0.25], ["Os", "2c", "1/3", "2/3", 0.25], ["N", "6h", 0.1461, 0.6924, 0.25]], "relaxed_in": "r²SCAN+rVV10", "starting_structure": "a calculated one, made by putting other elements into a structure from the Materials Project or the Crystallography Open Database and relaxing it with the learned potential PET-OMat"}, "ground_state": {"method": "r²SCAN+rVV10", "program": "our DFT code", "energy_above_hull_meV_per_atom": 0, "magnetic_order": "none"}, "notes_on_the_results": {"notes": ["The highest energy at which Cs 5p holds most of the states is −7.65 eV, and the next band begins 3.40 eV above that.", "The rest of the states lies in shells that aren't named, such as most elements' outer s, or in no orbital, as between the atoms. At the conduction-band bottom it is so large that the named shells are a poor description. Most metals' empty p shells aren't projected on, so their neighbours' counts and shares take in part of that weight."]}, "run_times": {"this_property": ["Our DFT code, r²SCAN+rVV10 single point with density of states (14 atoms, 4×4×4 k-mesh, 576-point k-mesh for the density of states): 12 s on 16 vCPUs (AMD EPYC)."]}}